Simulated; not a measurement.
{"formula": "Sc4IrCu2Ga", "space_group": "R-3m", "property": "optical response and colour of a metal", "method": {"name": "r²SCAN", "program": "dft", "known_error": "In our tests on 21 metals, its reflectance near 633 nm missed the measured one by 4 percentage points in the median, but by 19 to 28 in copper, TiN and AuAl₂, and in an earlier test by 38 in VN."}, "notes": ["The spectrum is that of independent particles, without local fields or spin–orbit coupling. The free electrons' damping isn't calculated, but taken as 0.1 eV. The transitions between bands are smeared by 0.1 eV, and their lifetimes, which would smooth peaks and dips, are left out.", "A reflectance is a flat surface's at normal incidence, and the colour is that of its mirror reflection in daylight. They and ε are means over polarisations. The film is free-standing and has that mean ε, and the sunlight is AM1.5G. The sphere is far smaller than the wavelength, and a value for a range is a mean over photon energy.", "r²SCAN puts the filled d bands of Cu too high, so any transitions from them begin too low, in a true metal by some tenths of an eV.", "The lowest plasmon is taken as the first energy at which ε₁ rises through zero with an ε₂ under 2, or under 5 if that zero is sharp. The strongest peak of energy loss can lie far higher. Over 8 eV ε₁ often grazes zero, so the plasmon can be many eV wide, and another zero could have counted. Its energy hasn't been tested against measurement."], "values": {"unscreened_plasma_energy_of_free_electrons_eV": 3.96, "least_unscreened_plasma_energy_over_polarisations_eV": 3.77, "polarisation_of_plasmon_and_onset": "none, as they are those of the mean ε", "lowest_plasmon_eV": 13.48, "interband_onset_eV": null, "reflectance_percent": {"450 nm": 41, "550 nm": 42, "633 nm": 45, "650 nm": 46}, "permittivity_at_633_nm": {"ε1": 0.46, "ε2": 13}, "interband_ε2": {"0.5 eV": 74, "0.75 eV": 44, "1 eV": 25, "1.25 eV": 15, "1.5 eV": 14, "2 eV": 12, "3 eV": 10, "5 eV": 13}, "colour_CIELAB": {"L*": 71, "a*": 2, "b*": 2, "C*": 3}, "sunlight_absorbed_by_an_opaque_piece_percent": 46, "daylight_through_a_10_nm_film_percent": 36, "width_of_hyperbolic_range_eV": 0.0, "absorption_of_a_small_sphere_in_water_um2_per_um3": {"400 to 700 nm": 18, "700 to 1350 nm": 8.3}, "mean_interband_ε2_from_800_to_2500_nm": 31}, "structure": {"cell": {"a": 4.603, "c": 22.639}, "sites": [["Sc", "6c", 0, 0, 0.121], ["Sc", "6c", 0, 0, 0.3717], ["Ir", "3a", 0, 0, 0], ["Cu", "6c", 0, 0, 0.2468], ["Ga", "3b", 0, 0, 0.5]], "relaxed_in": "r²SCAN", "starting_structure": "a calculated one from the Alexandria database"}, "ground_state": {"method": "r²SCAN", "program": "dft", "energy_above_hull_meV_per_atom": 0, "magnetic_order": "none"}, "notes_on_the_results": {"notes": ["The free electrons' plasma energy is 3.96 eV (4.1 across c and 3.8 along c). The mean ε₁ first rises through zero at 1.79 eV, but with an ε₂ of 13 that is too damped to count as a plasmon. The lowest zero that is sharp, or has little loss, is the plasmon at 13.48 eV.", "Up to 8 eV, the mean ε₂ of the transitions between bands has a local peak of 14 at 4.4 eV. It is already over 1 at 0.3 eV, the lowest energy that is looked at, so no onset is given. A clear window, in which it stays under 1 just above the plasmon, is looked for only where the plasmon lies under 5 eV.", "At 633 nm, depending on the polarisation, it reflects 43% across c and 50% along c, a contrast of 7 points.", "The absorption of a small sphere of it in water has no strong, clear peak between 0.5 and 5 eV, but rises to 41 μm² per μm³ by 5 eV. The sphere's plasmon needs ε₁ near −3.5 and a small ε₂.", "From 1.34 eV to 1.58 eV, ε₁ is negative for one polarisation and positive for another, and that is the widest of several such stretches. But to count as hyperbolic it has to be larger in size than ε₂ in both, and no such range is 0.05 eV wide. Within that stretch it comes nearest at 1.44 eV, where ε is −7.9 + 13i across c and 1.9 + 19i along c."]}, "run_times": {"this_property": ["r²SCAN single point with independent-particle optics (8 atoms, 500 k-points, 67 empty bands, k·p interpolation between the k-points): 34 min on 4 vCPUs (AMD EPYC)."]}}